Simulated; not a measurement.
{"formula": "Y6O", "space_group": "Pnma", "property": "Bader charges", "method": {"name": "r²SCAN, with Bader's analysis of the density", "program": "our DFT code", "known_error": "In our tests on over 100 crystals, our DFT code's and VASP's mean charges of an element differed by 0.01 e in the median, and by about 0.3 e at most, in perchlorates, where our DFT code's match a calculation with all the electrons."}, "notes": ["Sites are numbered by element in the order of the structure's list, and are given only where an element's atoms differ by 0.05 e or more.", "A Bader charge is not an oxidation state: in a salt it's usually smaller, and in an alloy it also counts how the atoms share the space.", "Our own script averages the atoms' charges, and gives any maximum of the density on a bond between two like atoms of a non-metal or metalloid to those atoms.", "Electrons between the atoms, as in an electride, count as an atom's unless the density has a maximum there."], "caution": "The crystal's structure or ground state is in some doubt; see the notes after the results.", "values": {"mean_charges_e": {"Y": 0.3, "O": -1.6}, "charges_of_unlike_sites_e": {"Y1": 0.43, "Y2": 0.24, "Y3": 0.45, "Y4": 0.11}, "mean_basin_volumes_Å3": {"Y": 30.0, "O": 13.7}, "electrons_outside_the_atoms_per_formula_unit": 0.17}, "structure": {"cell": {"a": 11.66, "b": 10.769, "c": 6.221}, "sites": [["Y", "4c", 0.0024, 0.25, 0.2279], ["Y", "4c", 0.2599, 0.25, 0.907], ["Y", "8d", -0.0001, 0.5916, 0.2517], ["Y", "8d", 0.2411, 0.5881, 0.9234], ["O", "4c", 0.3755, 0.25, 0.5873]], "relaxed_in": "r²SCAN", "starting_structure": "a calculated one from the Alexandria database"}, "ground_state": {"method": "r²SCAN", "program": "our DFT code", "energy_above_hull_meV_per_atom": 67, "magnetic_order": "antiferromagnetic"}, "notes_on_the_results": {"notes": ["The density has maxima away from the nuclei, whose 0.17 electrons per formula unit belong to no atom.", "The remaining notes are on the crystal's structure and ground state.", "Only some starts reach its moments, and DFT often gives such a metal moments that the real one lacks, so this one's may not be real."]}, "run_times": {"this_property": ["Our DFT code, r²SCAN single point with Bader charges (28 atoms, 128 k-points, spin-polarised): 6.6 min on 16 vCPUs (AMD EPYC)."]}}